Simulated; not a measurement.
{"formula": "Sr3Ag4Ga2", "space_group": "C2/m", "property": "optical response and colour of a metal", "method": {"name": "r²SCAN", "program": "dft", "known_error": "In our tests on 21 metals, its reflectance near 633 nm missed the measured one by 4 percentage points in the median, but by 19 to 28 in copper, TiN and AuAl₂, and in an earlier test by 38 in VN."}, "notes": ["The spectrum is that of independent particles, without local fields or spin–orbit coupling. The free electrons' damping isn't calculated, but taken as 0.1 eV. The transitions between bands are smeared by 0.1 eV, and their lifetimes, which would smooth peaks and dips, are left out.", "A reflectance is a flat surface's at normal incidence, and the colour is that of its mirror reflection in daylight. They and ε are means over polarisations. The film is free-standing and has that mean ε, and the sunlight is AM1.5G. The sphere is far smaller than the wavelength, and a value for a range is a mean over photon energy. The dip is the lowest clear local minimum from 390 to 750 nm, and its place is only rough.", "r²SCAN puts the filled d bands of Ag too high, so any transitions from them begin too low, in a true metal by some tenths of an eV.", "The lowest plasmon is taken as the first energy at which ε₁ rises through zero with an ε₂ under 2, or under 5 if that zero is sharp. The strongest peak of energy loss can lie far higher. Over 8 eV ε₁ often grazes zero, so the plasmon can be many eV wide, and another zero could have counted. Its energy hasn't been tested against measurement."], "values": {"unscreened_plasma_energy_of_free_electrons_eV": 3.15, "least_unscreened_plasma_energy_over_polarisations_eV": 2.37, "polarisation_of_plasmon_and_onset": "in the direction in which the crystal conducts best", "lowest_plasmon_eV": 8.62, "interband_onset_eV": null, "reflectance_percent": {"450 nm": 63, "550 nm": 63, "633 nm": 63, "650 nm": 64}, "permittivity_at_633_nm": {"ε1": -8.4, "ε2": 14}, "dip_in_reflectance": {"wavelength_nm": 610, "reflectance_percent": 63}, "interband_ε2": {"0.5 eV": 76, "0.75 eV": 61, "1 eV": 36, "1.25 eV": 25, "1.5 eV": 19, "2 eV": 13, "3 eV": 4.7, "5 eV": 4.3}, "plasmonic_quality_−ε1/ε2_at_633_nm": 0.62, "colour_CIELAB": {"L*": 84, "a*": -2, "b*": 0, "C*": 2}, "sunlight_absorbed_by_an_opaque_piece_percent": 34, "daylight_through_a_10_nm_film_percent": 33, "width_of_hyperbolic_range_eV": 0.0, "absorption_of_a_small_sphere_in_water_um2_per_um3": {"400 to 700 nm": 32, "700 to 1350 nm": 5.3}, "mean_interband_ε2_from_800_to_2500_nm": 41}, "structure": {"cell": {"a": 11.321, "b": 4.749, "c": 9.12, "beta": 109.78}, "sites": [["Sr", "2a", 0, 0, 0], ["Sr", "4i", 0.3624, 0, 0.3112], ["Ag", "4i", 0.1058, 0, 0.4217], ["Ag", "4i", 0.2769, 0, 0.9277], ["Ga", "4i", 0.3411, 0, 0.671]], "relaxed_in": "r²SCAN", "starting_structure": "a calculated one from the Alexandria database"}, "ground_state": {"method": "r²SCAN", "program": "dft", "energy_above_hull_meV_per_atom": 63, "magnetic_order": "none"}, "notes_on_the_results": {"notes": ["The free electrons' plasma energy is 3.15 eV (3.8 along b, 3.1 at 10° from c and 2.4 nearly perpendicular to the bc plane). The plasmon is given for light polarised in the direction in which the crystal conducts best. That polarisation's ε₁ first rises through zero at 4.59 eV, but with an ε₂ of 3.6 that is too damped to count as a plasmon. With such a loss a zero counts only if its width is under a fifth of its energy, and this one's width is 4.25 eV. The lowest zero that is sharp, or has little loss, is the plasmon at 8.62 eV.", "Up to 8 eV, the mean ε₂ of the transitions between bands has a local peak of 4.5 at 5.1 eV. For light polarised in the direction in which the crystal conducts best, the ε₂ of the transitions between bands is already over 1 at 0.3 eV, the lowest energy that is looked at, so no onset is given. A clear window, in which it stays under 1 just above the plasmon, is looked for only where the plasmon lies under 5 eV.", "At 633 nm, by axis, ε is −12 + 15i along b, −9.8 + 11i at 3° from c and −3.2 + 15i nearly perpendicular to the bc plane. Depending on the polarisation, the reflectance runs from 54 to 69%, a contrast of 15 points.", "Between 0.5 and 5 eV, a small sphere of it in water absorbs with its most prominent peak at 3.56 eV, where its cross-section for each volume is 83 μm² per μm³ and ε is −2.3 + 3.9i for the polarisation that absorbs most. The sphere's plasmon needs ε₁ near −3.5 and a small ε₂.", "From 0.3 eV, the lowest energy that is looked at, to 1.22 eV, ε₁ is negative for one polarisation and positive for another, and that is the widest of several such stretches. But to count as hyperbolic it has to be larger in size than ε₂ in both, and no such range is 0.05 eV wide. Within that stretch it comes nearest at 0.36 eV, where ε is −63 + 107i along b and 18 + 121i at 33° from c."]}, "run_times": {"this_property": ["r²SCAN single point with independent-particle optics (9 atoms, 288 k-points, 144-point k-mesh for the optics, 147 bands, k·p interpolation between the k-points): 42 s on 16 vCPUs (AMD EPYC)."]}}